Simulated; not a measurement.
{"formula": "Mg2ZnGa2", "space_group": "Amm2", "property": "electric field gradients and quadrupole couplings", "method": {"name": "r²SCAN", "program": "dft", "known_error": "In our tests on 74 crystals, 83 quadrupole couplings of various elements lay typically 10% from the measured ones, and within 25% four times in five, though small ones can be far off."}, "notes": ["The gradients are for atoms at rest. Vzz is the tensor's principal value of largest size. A coupling is the size of eQVzz/h, for the isotope's tabulated quadrupole moment Q (Stone, IAEA, INDC(NDS)-0833, 2021). A site's number counts its element's sites in the structure's order."], "caution": "Some of these results are doubtful; see the notes after them.", "structure": {"cell": {"a": 3.146, "b": 4.215, "c": 13.464}, "sites": [["Mg", "2a", 0, 0, 0], ["Mg", "2a", 0, 0, 0.2252], ["Zn", "2b", 0.5, 0, 0.4145], ["Ga", "2b", 0.5, 0, 0.6101], ["Ga", "2b", 0.5, 0, 0.8121]], "relaxed_in": "r²SCAN", "starting_structure": "a calculated one from the Alexandria database"}, "values": {"sites": {"Mg1": {"Vzz_1e21_V_per_m2": -0.13, "asymmetry": 0.17, "isotope": "25Mg", "quadrupole_coupling_size_MHz": 0.636, "highest_NQR_line_MHz": 0.19}, "Mg2": {"Vzz_1e21_V_per_m2": 0.14, "asymmetry": 0.43, "isotope": "25Mg", "quadrupole_coupling_size_MHz": 0.664, "highest_NQR_line_MHz": 0.193}, "Zn": {"Vzz_1e21_V_per_m2": 5.11, "asymmetry": 0.4, "isotope": "67Zn", "quadrupole_coupling_size_MHz": 15.1, "highest_NQR_line_MHz": 4.39}, "Ga1": {"Vzz_1e21_V_per_m2": 4.3, "asymmetry": 0.15, "Vzz_axis": "along a", "isotope": "69Ga", "quadrupole_coupling_size_MHz": 17.8, "highest_NQR_line_MHz": 8.92}, "Ga2": {"Vzz_1e21_V_per_m2": 6.68, "asymmetry": 0.76, "Vzz_axis": "along a", "isotope": "69Ga", "quadrupole_coupling_size_MHz": 27.6, "highest_NQR_line_MHz": 15.1}}}, "ground_state": {"method": "r²SCAN", "program": "dft", "energy_above_hull_meV_per_atom": 63, "magnetic_order": "none"}, "notes_on_the_results": {"notes": ["By Löwdin's projections, Ga1's p orbital along the axis of Vzz holds 0.83 electrons, and the two across it 1.06 each on average; Ga2's p orbital along the axis of Vzz holds 0.86 electrons, and the two across it 1.13 each on average. These counts move charge from anions to cations, so they compare only between sites with like neighbours, and to about 0.03 electron. In our tests such counts followed large changes of a gradient, but not always those of about 10%.", "At Mg1, Mg2 and Zn, a coarser mesh of k-points may change the gradient by up to a quarter, or by 0.04 × 10²¹ V/m² where it is small."]}, "run_times": {"this_property": ["r²SCAN single point with electric field gradients (5 atoms, 4,410 k-points): 19 s on 16 vCPUs (AMD EPYC).", "r²SCAN single point with electric field gradients (5 atoms, 2,100 k-points): 43 s on 4 vCPUs (AMD EPYC).", "r²SCAN single point (5 atoms, 1,008 k-points): 28 s on 4 vCPUs (AMD EPYC).", "Together these used 9.8 vCPU-minutes."]}}